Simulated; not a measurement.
{"formula": "Mg4MnS5", "space_group": "C2/m", "property": "electronic permittivity and Born charges", "method": {"name": "HSE06 perturbation theory, with the ions held, on the structure from r²SCAN, in its magnetic order and averaged over that order's domains", "program": "dft", "known_error": "In our tests of HSE06 on 15 magnetic insulators, beside four in which it gave no value or didn't finish, the electronic permittivity was typically 6% from the measured one, and no crystal's mean error was much over 10%, except in two compounds of Eu, whose values were 20 and 51% too high."}, "notes": ["The indices and the reflectance, at normal incidence, hold well below the gap and above the vibrations, and the polarisability is by Clausius and Mossotti's relation. A single permittivity is a mean over directions, and the single index and the reflectance follow from the mean electronic permittivity. The principal indices are listed lowest first, and the birefringence is their spread.", "Tensors have x along a and y in the plane of a and b, and a Born tensor is that of the atom at its site's listed position, with a row for each direction of the field. An element's sites are numbered in the structure's order.", "The structure's stability wasn't tested in HSE06.", "The remaining notes are on the crystal's structure and ground state.", "A non-collinear magnetic order, of which none was calculated, may be lower.", "r²SCAN can choose the wrong magnetic order, or give one to a crystal that really has none."], "caution": "Some of these results are doubtful; see the notes after them.", "values": {"electronic_permittivity": 5.3, "refractive_index": 2.3, "principal_refractive_indices": [2.301, 2.302, 2.306], "birefringence": 0.005, "reflectance_below_the_gap": 0.156, "electronic_polarisability_Å3_per_formula_unit": 24.8, "electronic_permittivity_tensor": [[5.3, 0, 0], [0, 5.32, 0], [0, 0, 5.3]], "born_charges_e": [{"site": "Mg1", "mean": 2.37, "tensor": [[2.47, 0, 0.01], [0, 2.35, 0], [0, 0, 2.3]]}, {"site": "Mg2", "mean": 2.36, "tensor": [[2.3, 0, -0.03], [0, 2.34, 0], [-0.03, 0, 2.44]]}, {"site": "Mn", "mean": 2.48, "tensor": [[2.4, 0, 0.05], [0, 2.58, 0], [0.05, 0, 2.45]]}, {"site": "S1", "mean": -2.37, "tensor": [[-2.36, 0, 0.09], [0, -2.34, 0], [-0.05, 0, -2.42]]}, {"site": "S2", "mean": -2.38, "tensor": [[-2.34, 0, -0.09], [0, -2.31, 0], [-0.06, 0, -2.49]]}, {"site": "S3", "mean": -2.4, "tensor": [[-2.45, 0, 0.04], [0, -2.5, 0], [0.08, 0, -2.27]]}]}, "structure": {"cell": {"a": 12.201, "b": 3.679, "c": 9.012, "beta": 119.5}, "sites": [["Mg", "4i", 0.2004, 0, 0.7999], ["Mg", "4i", 0.4005, 0, 0.6008], ["Mn", "2a", 0, 0, 0], ["S", "2c", 0, 0, 0.5], ["S", "4i", 0.1999, 0, 0.3], ["S", "4i", 0.4, 0, 0.0999]], "relaxed_in": "r²SCAN", "starting_structure": "a calculated one from the Alexandria database"}, "ground_state": {"method": "r²SCAN", "program": "dft", "energy_above_hull_meV_per_atom": 15, "magnetic_order": "antiferromagnetic"}, "notes_on_the_results": {"notes": ["Those differ slightly, which adds to the error of any difference between the runs, and can by itself fail a check.", "The field's k-mesh was a little too coarse. So HSE06's response is corrected by half of the change that PBEsol+U shows from that mesh to a converged one, since HSE06's electronic permittivity changed by about that share in our tests. Uncorrected, the mean electronic permittivity is 5.23.", "The remaining notes are on the crystal's structure and ground state.", "Without a U, the gap in r²SCAN of a compound with moments on an open d shell can be several times too narrow."]}, "run_times": {"this_property": ["HSE06 single point (40 atoms, 8 k-points, spin-polarised): 91 s on 16 vCPUs (AMD EPYC).", "HSE06 DFPT permittivity and Born charges with their ground state (40 atoms, 8 k-points, spin-polarised): 65 min on 32 vCPUs (AMD EPYC).", "PBEsol+U single point, 2 runs (40 atoms, spin-polarised): 13 s (18 k-points) and 28 s (60 k-points) on 16 vCPUs (AMD EPYC).", "PBEsol+U single point with band energies, 2 runs (40 atoms, 60 k-points, spin-polarised): 58 s (bands at 60 k-points) and 72 s (bands at 85 k-points) on 16 vCPUs (AMD EPYC).", "PBEsol+U DFPT permittivity and Born charges with their ground state (40 atoms, 8 k-points, spin-polarised): 4.5 min on 16 vCPUs (AMD EPYC).", "PBEsol+U DFPT permittivity and Born charges with their ground state (40 atoms, 24 k-points, further k-points of its own for the field's response, spin-polarised): 2.1 min on 16 vCPUs (AMD EPYC).", "Together these used 38 vCPU-hours."]}}